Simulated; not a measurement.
{"formula": "Mn2TaGa", "space_group": "P4/mmm", "property": "plasma frequency and Fermi velocity", "method": {"name": "r²SCAN", "program": "The DFT code and BoltzTraP2 26.3.1", "known_error": "In our tests on 28 metals, its plasma frequencies missed the measured ones by 13% in the median and were mostly too high, most of all in the magnets Fe and FeSn, at 1.7 and 2.6 times the measured."}, "notes": ["BoltzTraP2 interpolated the bands from 424 irreducible k-points. The sums over the Fermi surface are at 300 K, without spin–orbit coupling. The plasma frequency is Drude's, unscreened. All electrons are taken to have one mean free path λ, which isn't calculated. Correlations that make electrons heavier are left out.", "These are the figures of the magnetic order that is given, and can change much with that order.", "The remaining notes are on the crystal's structure and ground state.", "The magnetic orders were compared without spin–orbit coupling, which is strong on Ta, and can change which is lowest.", "r²SCAN can give a metal moments that are too large, or that the real one lacks, and can choose the wrong order.", "r²SCAN's large moments on Mn made several metals' volumes over 5% too large in our tests."], "structure": {"cell": {"a": 3.244, "c": 5.596}, "sites": [["Mn", "2g", 0, 0, 0.2541], ["Ta", "1c", 0.5, 0.5, 0], ["Ga", "1d", 0.5, 0.5, 0.5]], "relaxed_in": "r²SCAN", "starting_structure": "a calculated one from the Alexandria database"}, "values": {"plasma_frequency_eV": 3.07, "rms_fermi_velocity_1e5_m_per_s": 2.99, "resistivity_times_mean_free_path_1e-16_ohm_m2": 16.7, "lowest_plasma_frequency_eV": 1.41, "highest_plasma_frequency_eV": 3.62, "resistivity_times_mean_free_path_along_best_axis_1e-16_ohm_m2": 12.2, "resistivity_times_mean_free_path_along_worst_axis_1e-16_ohm_m2": 63.6}, "ground_state": {"method": "r²SCAN", "program": "dft", "energy_above_hull_meV_per_atom": 62, "magnetic_order": "antiferromagnetic"}, "notes_on_the_results": {"notes": ["The plasma frequency is 3.62 eV in the ab plane and 1.41 along c, with a root mean square of 3.07. On their own k-mesh, these sums have 0.59 states per eV and atom at the Fermi level.", "The resistivity times λ is 12.2 × 10⁻¹⁶ Ω m² in the ab plane and 63.6 along c, with a harmonic mean of 16.7."]}, "run_times": {"this_property": ["r²SCAN single point with band energies, 5 runs (8 atoms, 726 k-points, spin-polarised): from 12 s (bands at 168 k-points) to 30 s (bands at 320 k-points) on 16 vCPUs (Intel Xeon), summing to 1.8 min.", "BoltzTraP2, band interpolation and Boltzmann transport, 3 runs (8 atoms, 16 bands): from 6 s (72 irreducible k-points) to 8 s (168 irreducible k-points) on 4 vCPUs (AMD EPYC), summing to 21 s.", "Together these used 30 vCPU-minutes."]}}